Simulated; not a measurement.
{"material": "amorphous SiO₂/largely crystalline HfO₂ with an oxide layer of 50% Sr and 50% Ti", "family": "dipole layers between amorphous silica and largely crystalline hafnia", "design": {"dopant": "Sr", "codopant": "Ti", "share": 50}, "added_cations_1e14_per_cm2": {"Sr": 3.63, "Ti": 3.63}, "method": "Learned potentials made this structure. NEP89 quenched the two films, and PET-MAD relaxed them, and then, with every mass set to 25 u, melted the middle of the stack at 5000 K, held it at 3200 K for 4.5 ps, cooled it to 1400 K in 9 ps and then to 100 K, and relaxed it. r²SCAN at 500 eV (PAW, Γ point, dipole correction) then relaxed it for up to 12 steps, towards 0.12 eV/Å. Atoms tagged 0 stayed where the potentials put them, and those tagged 2 moved as one body. The undoped stacks' and crystalline oxides' values were calculated beforehand in the DFT code, with the same PAW files. A threshold shift is the vacuum step of a blank, which is the same stack with a layer of HfO₂, less this stack's.", "check_against_measurements": "This method missed its check: for six elements, differences between mean shifts were 0.32 V off, where 0.25 was allowed and predicting no change gives 0.44. That supports a large change's direction, and not its size. The other quantities are unchecked. Measured with Sr alone, in other stacks: the most negative of five caps of unknown dose (Kirsch et al., Applied Physics Letters, 2008), whose shifts were 0.25 to 0.6 V in size (Sivasubramani et al., VLSI Symposium 2007). Measured with Ti alone, in other stacks: about +0.25 V for 1 nm of its oxide (Maeng et al., Applied Physics Letters 96, 082905, 2010).", "limits": "There is no silicon channel, gate metal or fixed charge, and the layer was put at the interface by hand. The potentials have no explicit long-range electrostatics. PET-MAD's energies favour large dipoles more than r²SCAN's do, so it probably exaggerates differences between layers. The slab's free faces can set its gap. The melt's height is fixed by an assumed volume for each oxide, which the added thickness mostly repeats.", "note": "This is one small glass. Its step scatters from glass to glass by 0.6 to 1.2 V, depending on the layer, so only the mean of many is a prediction. A state's shares are as the DFT code divides it among the atoms, and another division would give other shares.", "zero_of_the_shifts": "The blank only adds HfO₂ to HfO₂, which should shift nothing, yet its vacuum step lies 0.26 ± 0.05 V from that of the stack with no layer, for an unknown cause. So the zero of these shifts is unsure by about that much, and those from the blank were mostly more negative than the measured ones.", "threshold_shift_of_all_cells_V": {"mean": -0.597, "standard_error": 0.075, "cells": 128, "mean_from_the_stack_with_no_layer": -0.332}, "r2SCAN": {"vacuum_step_hafnia_less_silica_eV": -0.563, "slab_gap_eV": 3.402, "highest_filled_state_shares": {"Si": 0.0, "O": 0.95, "Hf": 0.05, "Sr": 0.0, "Ti": 0.0}, "lowest_empty_state_shares": {"Si": 0.0, "O": 0.22, "Hf": 0.06, "Sr": 0.0, "Ti": 0.72}, "threshold_shift_V": -0.058, "largest_force_left_eV_per_angstrom": 0.654, "dopants": {"Sr": {"effective_coordination_number": 5.78, "oxygen_bond_angstrom": 2.574, "share_of_its_oxygens_on_Si": 0.36, "share_of_its_oxygens_on_Hf": 0.68}, "Ti": {"effective_coordination_number": 4.68, "oxygen_bond_angstrom": 1.903, "share_of_its_oxygens_on_Si": 0.53, "share_of_its_oxygens_on_Hf": 0.53}}, "Si_O_Si_bridges": 39, "oxygens_on_one_Si": 18, "O_O_bonds": 0}, "structure_from_the_learned_potentials": {"cell_angstrom": [10.5, 10.5, 29.0], "elements": "Si O O Si Si O O O O Si O O O Si O Si O Si O O O O Si O Si Si Si Si O O Si O O O Si Si Si Si O O O O Si O O O Si O O O O O O O O Si O O O O O O O O O Si O Si O Si O Si O O O Hf O O Hf O Hf Hf Hf O O Hf Hf O Hf O O O Hf O Hf O O O O O Hf Hf O O Hf O Hf O O O O O O Hf Hf O O Hf O O O O O Hf O Hf O O O Hf O Hf O O O Hf Hf O O Hf O O O O O O Sr O Ti Sr Ti Sr O O O O O O Ti O Ti O O Sr", "tags": "01111010111010101101110001110011001101001000010100111111110111100010000121221121212121122221121111212221221111211112212212112222221221121211212111111111111111111111", "positions_angstrom": [[6.169, 8.598, 8.385], [0.404, 9.895, 11.831], [9.721, 3.176, 9.59], [9.534, 9.86, 10.962], [8.57, 5.143, 13.172], [3.147, 6.063, 6.626], [8.75, 6.771, 13.318], [7.966, 6.501, 5.882], [5.481, 8.224, 9.829], [2.619, 8.723, 15.098], [9.168, 1.611, 13.37], [3.481, 0.656, 8.046], [7.125, 4.74, 13.793], [1.668, 5.991, 7.316], [7.648, 6.925, 10.357], [1.436, 3.488, 6.017], [9.807, 8.513, 10.063], [2.773, 0.948, 12.709], [7.749, 8.847, 8.576], [6.65, 10.329, 14.017], [4.967, 1.301, 10.048], [4.657, 3.519, 11.268], [9.06, 3.06, 6.362], [9.16, 4.525, 7.007], [2.323, 1.757, 8.233], [10.017, 4.074, 10.92], [6.754, 4.151, 15.269], [1.662, 6.272, 10.364], [2.502, 4.258, 5.004], [5.231, 5.897, 5.226], [8.637, 7.714, 9.332], [8.641, 4.579, 11.637], [0.892, 1.212, 8.755], [1.892, 6.64, 8.796], [6.17, 7.217, 10.963], [9.398, 1.89, 17.15], [6.396, 6.218, 6.37], [1.632, 8.916, 12.21], [6.425, 4.864, 7.307], [9.197, 1.808, 7.396], [1.74, 8.236, 16.314], [5.918, 7.503, 7.226], [6.14, 3.351, 6.73], [2.119, 2.193, 6.681], [5.834, 2.175, 7.8], [3.048, 2.923, 9.121], [3.899, 4.96, 5.653], [5.35, 5.888, 11.191], [10.445, 3.09, 5.422], [4.702, 3.563, 5.981], [9.725, 6.441, 16.661], [2.662, 1.759, 11.313], [0.282, 5.456, 10.497], [0.394, 3.227, 11.971], [9.769, 4.468, 14.008], [3.814, 2.449, 10.469], [5.347, 4.923, 15.67], [9.232, 0.617, 9.94], [7.493, 2.953, 5.848], [3.886, 4.947, 13.36], [6.13, 8.005, 12.362], [2.838, 5.34, 10.938], [3.172, 10.246, 15.304], [9.209, 6.753, 8.214], [0.376, 6.528, 6.395], [5.028, 0.92, 8.464], [3.952, 7.781, 14.843], [9.854, 1.72, 8.878], [5.696, 10.062, 7.964], [9.309, 6.097, 6.765], [1.32, 4.409, 7.377], [4.164, 4.978, 11.787], [7.354, 10.169, 22.178], [5.64, 0.152, 16.467], [2.1, 2.433, 23.944], [5.604, 3.804, 22.469], [8.282, 9.578, 11.941], [2.051, 3.721, 20.284], [3.856, 6.388, 23.572], [2.92, 5.401, 16.352], [2.104, 3.803, 22.471], [8.789, 8.201, 16.642], [9.103, 9.055, 22.471], [5.642, 8.86, 20.253], [5.606, 5.243, 23.995], [7.162, 7.36, 19.928], [2.312, 4.631, 18.152], [7.352, 7.643, 21.987], [0.356, 6.39, 23.572], [0.351, 7.642, 21.987], [9.104, 7.684, 23.945], [7.428, 8.628, 18.182], [3.929, 7.547, 19.853], [5.605, 10.493, 23.994], [5.087, 6.936, 16.134], [1.861, 1.21, 19.963], [8.465, 6.065, 18.974], [2.613, 6.239, 19.17], [2.101, 7.683, 23.947], [2.304, 8.717, 20.211], [2.103, 9.054, 22.473], [7.355, 6.389, 23.571], [3.848, 7.642, 21.988], [6.88, 7.628, 15.547], [0.354, 1.14, 23.569], [0.354, 10.167, 22.181], [8.851, 10.205, 19.025], [3.964, 2.463, 15.564], [4.629, 8.045, 17.815], [9.768, 2.308, 15.671], [0.35, 2.391, 21.985], [3.525, 3.151, 18.174], [9.224, 1.179, 20.267], [7.505, 2.494, 19.918], [8.089, 0.963, 14.854], [9.104, 10.493, 23.995], [3.847, 2.391, 21.986], [5.64, 9.933, 18.285], [0.355, 4.919, 22.182], [2.104, 10.492, 23.995], [9.097, 3.712, 20.422], [5.601, 2.434, 23.94], [10.086, 8.995, 17.947], [3.652, 2.163, 19.864], [2.106, 5.241, 23.996], [3.854, 1.14, 23.57], [9.101, 2.434, 23.941], [3.854, 4.918, 22.181], [5.601, 7.684, 23.943], [9.104, 3.805, 22.469], [0.099, 1.349, 18.087], [7.354, 1.141, 23.568], [3.853, 10.167, 22.181], [4.132, 0.458, 18.914], [0.319, 4.274, 18.19], [5.603, 9.055, 22.47], [0.345, 2.497, 19.876], [7.349, 2.394, 21.984], [5.576, 6.274, 19.886], [7.668, 8.453, 13.632], [9.105, 5.243, 23.995], [8.911, 8.741, 20.372], [7.355, 4.92, 22.179], [1.706, 3.798, 14.617], [1.712, 7.625, 11.26], [6.989, 0.663, 19.168], [0.369, 7.209, 19.641], [5.625, 3.116, 20.258], [0.165, 2.679, 13.72], [5.773, 10.356, 11.806], [4.665, 0.9, 15.128], [1.93, 10.13, 17.998], [1.523, 1.328, 13.614], [8.464, 0.545, 16.944], [2.942, 9.876, 12.163], [6.767, 2.515, 15.169], [7.74, 4.745, 16.415], [8.966, 9.298, 14.979], [9.038, 4.967, 17.671], [1.628, 8.409, 13.765], [3.392, 4.124, 15.002], [4.299, 1.173, 13.248], [8.508, 2.956, 18.034], [0.83, 6.165, 14.826]]}, "structure_after_r2SCAN": {"cell_angstrom": [10.5, 10.5, 29.0], "elements": "Si O O Si Si O O O O Si O O O Si O Si O Si O O O O Si O Si Si Si Si O O Si O O O Si Si Si Si O O O O Si O O O Si O O O O O O O O Si O O O O O O O O O Si O Si O Si O Si O O O Hf O O Hf O Hf Hf Hf O O Hf Hf O Hf O O O Hf O Hf O O O O O Hf Hf O O Hf O Hf O O O O O O Hf Hf O O Hf O O O O O Hf O Hf O O O Hf O Hf O O O Hf Hf O O Hf O O O O O O Sr O Ti Sr Ti Sr O O O O O O Ti O Ti O O Sr", "tags": "01111010111010101101110001110011001101001000010100111111110111100010000121221121212121122221121111212221221111211112212212112222221221121211212111111111111111111111", "positions_angstrom": [[6.169, 8.598, 8.385], [0.6, 9.976, 11.719], [9.769, 3.181, 9.6], [9.688, 9.863, 10.96], [8.717, 5.197, 13.154], [3.147, 6.063, 6.626], [8.556, 6.827, 13.266], [7.966, 6.501, 5.882], [5.423, 8.115, 9.734], [2.95, 8.782, 14.957], [9.293, 1.7, 13.419], [3.481, 0.656, 8.046], [7.393, 4.49, 13.786], [1.668, 5.991, 7.316], [7.67, 7.057, 10.435], [1.436, 3.488, 6.017], [9.854, 8.543, 10.024], [3.11, 1.053, 12.729], [7.749, 8.847, 8.576], [6.862, 10.545, 14.066], [5.053, 1.306, 10.053], [4.905, 3.694, 10.989], [9.06, 3.06, 6.362], [9.16, 4.525, 7.007], [2.323, 1.757, 8.233], [10.146, 4.08, 10.926], [6.973, 4.064, 15.292], [1.802, 6.327, 10.38], [2.502, 4.258, 5.004], [5.231, 5.897, 5.226], [8.65, 7.736, 9.34], [8.769, 4.597, 11.618], [0.892, 1.212, 8.755], [1.892, 6.64, 8.796], [6.188, 7.461, 11.018], [9.877, 2.02, 17.196], [6.396, 6.218, 6.37], [1.852, 9.034, 12.141], [6.425, 4.864, 7.307], [9.197, 1.808, 7.396], [2.111, 8.435, 16.253], [5.918, 7.503, 7.226], [6.14, 3.351, 6.73], [2.119, 2.193, 6.681], [5.834, 2.175, 7.8], [3.087, 2.917, 9.102], [3.899, 4.96, 5.653], [5.497, 6.124, 11.541], [10.445, 3.09, 5.422], [4.702, 3.563, 5.981], [9.834, 6.485, 16.47], [2.882, 2.009, 11.43], [0.458, 5.448, 10.567], [0.506, 3.179, 11.949], [10.056, 4.67, 13.894], [3.964, 2.536, 10.42], [5.574, 4.872, 15.601], [9.221, 0.646, 9.978], [7.493, 2.953, 5.848], [4.048, 4.697, 13.29], [6.19, 8.514, 12.217], [3.032, 5.448, 10.937], [3.691, 10.219, 14.944], [9.209, 6.753, 8.214], [0.376, 6.528, 6.395], [5.028, 0.92, 8.464], [4.144, 7.643, 14.754], [9.854, 1.72, 8.878], [5.696, 10.062, 7.964], [9.309, 6.097, 6.765], [1.32, 4.409, 7.377], [4.366, 5.039, 11.758], [7.672, 10.075, 22.233], [5.932, 0.097, 16.49], [2.418, 2.339, 23.998], [5.922, 3.711, 22.523], [8.522, 9.684, 12.047], [2.345, 3.686, 20.286], [4.174, 6.294, 23.626], [3.279, 5.417, 16.384], [2.422, 3.709, 22.525], [8.889, 8.173, 16.593], [9.421, 8.961, 22.526], [5.94, 8.796, 20.289], [5.924, 5.149, 24.049], [7.425, 7.285, 19.992], [2.618, 4.604, 18.15], [7.67, 7.549, 22.042], [0.674, 6.296, 23.626], [0.669, 7.548, 22.041], [9.422, 7.59, 23.999], [7.637, 8.586, 18.212], [4.218, 7.489, 19.907], [5.923, 10.399, 24.048], [5.18, 6.849, 16.15], [2.195, 1.141, 20.088], [8.722, 6.074, 18.942], [2.934, 6.18, 19.183], [2.419, 7.589, 24.001], [2.584, 8.628, 20.27], [2.421, 8.96, 22.527], [7.673, 6.296, 23.625], [4.166, 7.548, 22.042], [6.966, 7.672, 15.563], [0.672, 1.046, 23.623], [0.672, 10.074, 22.235], [9.027, 10.035, 19.058], [4.226, 2.391, 15.495], [4.854, 7.994, 17.852], [10.004, 2.445, 15.66], [0.668, 2.297, 22.039], [3.851, 3.122, 18.199], [9.605, 1.08, 20.105], [7.837, 2.435, 19.936], [8.454, 0.956, 15.016], [9.422, 10.399, 24.049], [4.165, 2.297, 22.04], [5.862, 9.885, 18.297], [0.673, 4.825, 22.236], [2.422, 10.398, 24.05], [9.438, 3.612, 20.49], [5.919, 2.341, 23.994], [10.269, 8.935, 17.914], [3.987, 2.147, 19.886], [2.424, 5.148, 24.051], [4.172, 1.047, 23.624], [9.419, 2.341, 23.995], [4.172, 4.824, 22.236], [5.919, 7.59, 23.997], [9.422, 3.711, 22.523], [0.783, 1.776, 17.939], [7.672, 1.047, 23.622], [4.171, 10.073, 22.236], [4.395, 0.426, 18.95], [0.598, 4.647, 18.098], [5.921, 8.961, 22.525], [0.711, 2.42, 19.948], [7.667, 2.3, 22.039], [5.849, 6.202, 19.97], [7.613, 8.575, 13.617], [9.423, 5.149, 24.049], [9.203, 8.612, 20.426], [7.673, 4.826, 22.233], [1.885, 3.824, 14.737], [1.857, 7.717, 11.204], [7.244, 0.62, 19.169], [0.646, 7.082, 19.686], [5.964, 3.047, 20.303], [0.423, 2.753, 13.733], [6.949, 11.653, 11.874], [5.157, 0.899, 15.012], [2.169, 10.104, 18.093], [1.809, 1.435, 13.636], [9.005, 0.624, 17.075], [3.117, 10.028, 12.096], [6.942, 2.417, 15.273], [7.933, 4.684, 16.432], [9.027, 9.375, 14.997], [9.3, 5.014, 17.609], [1.87, 8.485, 13.69], [3.642, 4.024, 14.99], [4.678, 1.333, 13.132], [8.912, 3.014, 18.087], [1.178, 6.219, 14.915]]}, "run_times": ["melt and quench of 2 cells with the learned potential PET-MAD, 64 runs (164 atoms): 2,207 to 5,026 s each on 4 vCPUs (AMD EPYC, Intel Xeon).", "r²SCAN relaxation, 128 runs (164 atoms): 118 to 1,129 s each on 16 vCPUs (AMD EPYC, Intel Xeon).", "HSE06 single point, 4 runs (164 atoms): 443 to 894 s each on 16 vCPUs (AMD EPYC, Intel Xeon)."]}